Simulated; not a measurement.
{"formula": "La2NiRh4P3", "space_group": "P-4m2", "property": "orbital make-up of the electronic states", "method": {"name": "r²SCAN, with Löwdin's projections of the states", "program": "our DFT code", "known_error": "In our tests on 61 crystals, our DFT code and VASP agreed within 0.05 eV on a centre and 1 point on a share nine times in ten, but another choice of orbitals often changes a share by 10 to 60% of itself, and typically moves a centre by 0.1 eV, or by 0.3 for an early metal's d and 0.7 for a metal's p."}, "notes": ["Our DFT code projects the states on free atoms' orbitals, made orthogonal by Löwdin's method, and our own script averages over energy, so counts and shares are approximate.", "A shell's centre is the mean energy of the middle 80% of its filled states, over all its element's atoms, and its marks are the means around their 10% and 90% points. Its count includes its share of the bonds, so a formally empty shell has one too.", "Energies are from the Fermi level, and states are counted down to −12 eV, or −17 for La 5d and P 3p. A shell may have gaps between its marks, so its centre is a mean and needn't be a level. Weight in a distant band can pull a mark far out, and the centre too.", "Densities of states are of both spins, and are converged to about 5%, except beside narrow peaks and in dips. Those at the Fermi level are averaged over about 0.1 eV, so beside a steep edge they take in its tail.", "The rest of the states lies in shells that aren't named, such as most elements' outer s, or in no orbital, as between the atoms. Most metals' empty p shells aren't projected on, so their neighbours' counts and shares take in part of that weight.", "The d shell of La is wide enough to take in part of the neighbours' states, so its weight in the filled states and at the Fermi level can be too high.", "The f shell of La is empty in the free atom, so its count is mixed in from other states, and its weight in the filled states and at the Fermi level depends much on the projection.", "The remaining notes are on the crystal's structure and ground state.", "r²SCAN can give a metal moments that are too large, or that the real one lacks, and can choose the wrong order."], "caution": "The crystal's structure or ground state is in some doubt; see the notes after the results.", "structure": {"cell": {"a": 4.15, "c": 9.771}, "sites": [["La", "2g", 0, 0.5, 0.2415], ["Ni", "1a", 0, 0, 0], ["Rh", "1c", 0.5, 0.5, 0.5], ["Rh", "1d", 0, 0, 0.5], ["Rh", "2g", 0, 0.5, 0.8756], ["P", "1b", 0.5, 0.5, 0], ["P", "2g", 0, 0.5, 0.6353]], "relaxed_in": "r²SCAN", "starting_structure": "a calculated one from the Alexandria database"}, "values": {"filled_shells": {"La 5d": {"electrons_per_atom": 2.2, "centre_eV": -3.04, "lower_mark_eV": null, "upper_mark_eV": -0.5}, "La 4f": {"electrons_per_atom": 0.2, "centre_eV": -2.27, "lower_mark_eV": -5.5, "upper_mark_eV": -0.4}, "Ni 3d": {"electrons_per_atom": 8.8, "centre_eV": -1.94, "lower_mark_eV": -3.8, "upper_mark_eV": -0.6}, "Rh 4d": {"electrons_per_atom": 8.3, "centre_eV": -3.21, "lower_mark_eV": -5.5, "upper_mark_eV": -1.2}, "P 3p": {"electrons_per_atom": 3.5, "centre_eV": -4.56, "lower_mark_eV": -6.2, "upper_mark_eV": -1.1}}, "states_at_the_fermi_level_per_eV_per_atom": 0.64, "mean_states_per_eV_per_atom_in_ranges_from_the_fermi_level": {"−1.5 to 0 eV": 0.82, "−0.3 to 0 eV": 0.5, "0 to 0.3 eV": 0.76, "0 to 1.5 eV": 0.52}, "shares_at_the_fermi_level_percent": {"Rh 4d": 41, "Ni 3d": 23, "La 5d": 14, "P 3p": 13, "La 4f": 2, "the rest": 7}, "states_at_the_fermi_level_per_eV_per_atom_of_its_element": {"La 5d": 0.45, "La 4f": 0.07, "Ni 3d": 1.48, "Rh 4d": 0.66, "P 3p": 0.27}}, "ground_state": {"method": "r²SCAN", "program": "our DFT code", "energy_above_hull_meV_per_atom": 66, "magnetic_order": "ferromagnetic", "kind_of_order_is_decided_in_this_method": false}, "notes_on_the_results": {"notes": ["Part of La 5d lies far down, among the s bands, which pull its lower mark down to −8.5 eV, so that isn't given as a value.", "Within 1.5 eV of the Fermi level the density of states, per eV and atom and averaged over about 0.1 eV, is highest (1.28) at −1.15 eV. Within 1.5 eV of the Fermi level it is lowest (0.30) at +0.95 eV.", "The remaining notes are on the crystal's structure and ground state.", "The magnetic order is undecided, since the lowest states are too close to rank with confidence."]}, "run_times": {"this_property": ["Our DFT code, r²SCAN single point with density of states (10 atoms, 324 k-points, 1,792-point k-mesh for the density of states, spin-polarised): 82 s on 16 vCPUs (AMD EPYC)."]}}